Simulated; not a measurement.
{"formula": "Ni2MnIn", "space_group": "Fm-3m", "property": "relaxed structure and ground state", "method": {"name": "revPBE+D3", "program": "dft", "in_general": "The crystal is relaxed with density functional theory in a plane-wave PAW code, using revPBE+D3, with spin. That is revPBE, a GGA functional, with the D3(BJ) correction for dispersion forces. DFT starts from a learned potential's guess (PET-MAD or PET-OMat) where that lies near the starting structure, and from the starting structure too where the guess goes far. A few collinear magnetic orders are tried wherever a moment survives, and the relaxation keeps the starting symmetry unless such an order lowers it. All this is at 0 K, for perfectly ordered crystals, without zero-point energy, spin–orbit coupling or a Hubbard U."}, "caution": "Some of these results are doubtful; see the notes after them.", "values": {"volume_Å3_per_atom": 13.36, "density_g_per_cm3": 8.92, "formation_energy_eV_per_atom": -0.106, "band_gap_eV": 0.0, "magnetic_order": "ferromagnetic", "net_spin_moment_μB_per_formula_unit": 4.22, "largest_atomic_spin_moment_μB": 3.49}, "structure": {"cell": {"a": 5.979}, "sites": [["Ni", "8c", 0.25, 0.25, 0.25], ["Mn", "4a", 0, 0, 0], ["In", "4b", 0.5, 0.5, 0.5]], "relaxed_in": "revPBE+D3", "starting_structure": "a measured one from the Crystallography Open Database", "before_relaxation": {"space_group": "Fm-3m", "cell": {"a": 6.075}, "sites": [["Ni", "8c", 0.25, 0.25, 0.25], ["Mn", "4a", 0, 0, 0], ["In", "4b", 0.5, 0.5, 0.5]]}}, "measured": ["Measured at an unlisted temperature: a = 6.075 Å (Buschow et al., Journal of Magnetism and Magnetic Materials 38, 1, 1983; COD 1537968). The relaxed volume is 4.7% smaller."], "notes_on_the_results": {"notes": ["Relaxed Ni₂MnIn: space group Fm-3m, 4 atoms in the primitive cell, 13.36 Å³ per atom, 8.92 g/cm³", "Neighbours: Ni has 4 Mn at 2.59 Å, 4 In at 2.59 Å and 6 Ni at 2.99 Å. Mn has 8 Ni at 2.59 Å and 6 In at 2.99 Å. In has 8 Ni at 2.59 Å and 6 Mn at 2.99 Å.", "Formation energy: −0.106 eV per atom, from ferromagnetic fcc Ni (space group Fm-3m), antiferromagnetic γ-Mn (space group I4/mmm, not its usual form) and fcc In (space group Fm-3m, not its usual form).", "D3's coefficients for Ni aren't steady in this crystal. As its lengths go from 85% to 102%, their change moves D3's energy by 11.0 meV per atom, by the program s-dftd3. In our tests of HSE06+D3, crystals in which it moved by over 8 meV per atom typically came out 2% larger in volume than in r²SCAN+rVV10, and others 3% smaller. So this cell and its energy may be false.", "Magnetism: ferromagnetic, with a net moment of 4.22 μB per formula unit (μ₀M = 0.920 T). The moments within atomic spheres, whose radii are about 0.4 of each atom's shortest bond and so grow with it, are Ni 0.36, Mn 3.49 μB.", "This is the lowest state found from six collinear starts. On the structure relaxed from parallel spins, rougher runs with fewer k-points give the states these energies in meV per Mn, by the share of Mn–Mn pairs that are opposed: parallel, 0; 1/4 at 4.23 Å and half at 5.98 Å, +48; half at 4.23 Å and all at 5.98 Å, +56; 2/3 at 4.23 Å and 1/3 at 5.98 Å, +59. With each relaxed and with the full k-points, the best other state of short period lies 62 meV per Mn higher. An order that turns over less often, as with two layers up and two down, or unevenly, as with one spin in four, lies closer to parallel spins, at +48 meV per Mn in the rougher runs, but isn't counted as the best other state. The list leaves out further states, from +76 up.", "Band gap (revPBE+D3): none, so it is a metal. The density of states at the Fermi level, averaged over about 0.1 eV, is 0.65 per eV per atom. Its spin polarisation is 32%, in favour of the minority spin."], "on_the_method": {"caveats": ["D3's coefficients for Ni aren't steady in this crystal. As its lengths go from 85% to 102%, their change moves D3's energy by 11.0 meV per atom, by the program s-dftd3. In our tests of HSE06+D3, crystals in which it moved by over 8 meV per atom typically came out 2% larger in volume than in r²SCAN+rVV10, and others 3% smaller. So this cell and its energy may be false.", "D3's coefficients change steeply with this crystal's size, which may have given it a false cell, energy, modulus or magnetic order."]}}, "run_times": {"this_calculation": ["revPBE+D3 single point, 9 runs (spin-polarised): from 4 s (4 atoms, 6×6×6 k-mesh) to 28 s (16 atoms, 216 k-points, light settings) on 4 vCPUs, summing to 1.7 min.", "revPBE+D3 relaxation, 2 runs (4 atoms, spin-polarised, 5 steps): 10 s (9×9×9 k-mesh) and 24 s (16×16×16 k-mesh) on 4 vCPUs.", "revPBE+D3 relaxation (8 atoms, 864 k-points, spin-polarised, 4 steps): 23 s on 16 vCPUs (Intel Xeon).", "revPBE+D3 single point (4 atoms, 9×9×9 k-mesh, spin-polarised, light settings): 6 s on 4 vCPUs (AMD EPYC).", "revPBE+D3 single point with band energies (4 atoms, 16×16×16 k-mesh, bands at 145 k-points, spin-polarised): 11 s on 4 vCPUs (AMD EPYC).", "s-dftd3, D3 dispersion energies at several volumes (4 atoms): 1 s on 4 vCPUs (Intel Xeon).", "Together these used 17 vCPU-minutes."]}}